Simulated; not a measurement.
{"reaction": "InH2(nPr) → InH + C3H8", "what": "Reductive elimination of H–nPr from dihydrido(propyl)indium, in the gas", "ligands": {"nPr": "propyl"}, "about": "Each species is calculated as one uncharged molecule in vacuum, in its lowest form found, whatever its form in a real solid, liquid or vapour. Molecules are chosen to fill series, and some have never been made.", "series": ["Reductive elimination of H–nPr from MH2(nPr), in the gas", "Reductive elimination of H–X from InH2X, in the gas"], "method": {"program": "The DFT code, in Gaussian basis sets, with all electrons and scalar relativity (X2C).", "structures": "Shapes, conformers and spins were searched with the learned potential OrbMol-v2. The lowest few of each spin were then relaxed in PBE0-D3(BJ), which also gave the harmonic vibrations. That used x2c-TZVPPall on C and H, and the energies' basis on other atoms.", "energies": "Single points on those structures, each with a search for lower electronic states, in x2c-TZVPPall (quadruple zeta from K on) with added diffuse functions, and with no counterpoise correction. Open shells are unrestricted, and so is a singlet where that lowers it. Each species has the spin that is lowest in ωB97M-V, which is the main method. ωB97M(2) is a double hybrid.", "CCSD(T)": "On restricted Hartree–Fock orbitals, in x2c-TZVPPall, plus MP2's change on going to x2c-QZVPPall with added diffuse functions. Hf to Hg instead have cc-pwCVTZ-PP and cc-pwCVQZ-PP, with core potentials. The valence is correlated, with any shells just under it, and the rest is frozen. It isn't extrapolated to a complete basis.", "thermal_terms": "An ideal gas at 1 bar, of rigid rotors with PBE0-D3(BJ)'s unscaled harmonic vibrations. The entropy of modes under about 100 cm⁻¹ is damped by Grimme's formula. Only one conformer counts, so entropies and free energies of floppy molecules are rough. All the methods share these terms, and the spin–orbit shift.", "charges_and_bond_orders": "Intrinsic charges and spin populations come from the DFT code's own form of intrinsic atomic orbitals, and bond orders are Wiberg–Mayer indices in similar orbitals.", "spin_orbit_coupling": "Its shift is that of self-consistent two-component PBE0, in a triple-zeta basis with spin–orbit core potentials on heavy atoms. A light degenerate radical has its first-order lowering instead, and a free F, Cl or Br atom has its hydride's shift plus that lowering (an atom's from the DFT code's built-in PBE atom)."}, "check_against_measurements": "This reaction counts as unchecked, as the check had too few cases like it. On 16 measured enthalpies of reductive elimination (of H2, CH4, SiH4 or a halogen, mostly from groups 13 and 14), ωB97M-V is off by a mean of 11 kJ/mol (3.7%), and passes the marks that were set beforehand.", "check_of_the_search": "Of 139 random reactions that were searched again, with 2.5 times the effort and other random starts, 0 of 263 species and 2 of 32 saddles came out over 4 kJ/mol lower. The largest fall in a barrier was 41 kJ/mol (13%). The reaction enthalpies moved by a mean of 0.1 kJ/mol (0.04%). That leaves out 1 whose repeat hadn't ended.", "products_less_reactants": {"enthalpy_at_298_K_kJ_per_mol": {"ωB97M-V": -21.8, "PBE0-D3(BJ)": -23.8, "r²SCAN-D4": -19.4, "ωB97M(2)": -25.8, "CCSD(T)": -34.9}, "agreement": "The 5 values agree on its sign. They span 16 kJ/mol, or 71% of ωB97M-V's.", "its_parts_kJ_per_mol": {"ωB97M-V electronic energy": -30.5, "spin–orbit shift": 0.2, "PBE0-D3(BJ) zero-point energy": 6.8, "heating to 298 K": 1.6}, "PBE0-D3(BJ)_entropy_at_298_K_J_per_mol_K": 119, "ωB97M-V_Gibbs_energy_at_1_bar_kJ_per_mol": {"298 K": -57, "500 K": -82, "700 K": -106}, "D3(BJ)_dispersion's_part_of_PBE0's_value_kJ_per_mol": 7.7}, "barrier": {"path": "One step, in the reactant's spin, in which a hydrogen moves from the centre to the ligand, which leaves. No other mechanism was searched, and one may be faster.", "search": "It's the lowest found in 32 tries with the learned potential OrbMol-v2, refined in PBE0-D3(BJ). It was followed downhill to both sides in PBE0-D3(BJ) too.", "check_against_measurements": "This reaction counts as unchecked, as the check had too few cases like it. A check on 9 measured activation energies (of β-hydride elimination from alkyls of B, Al and Ga, and of the decay of SiH4, Si2H6 and GeH4) missed its marks, as only 5 gave a saddle in PBE0. With ωB97M-V added for such saddles, 9 of the same cases give one, and ωB97M-V is off by a mean of 10 kJ/mol (6.3%), and most on Si2H6, whose saddle lies under its products. Its changes between like molecules are 83% off, and too few are clear for a verdict.", "from_the_separate_reactants_to_the_saddle_without_tunnelling": {"enthalpy_at_298_K_kJ_per_mol": {"ωB97M-V": 225.8, "PBE0-D3(BJ)": 202.2, "r²SCAN-D4": 184.1, "ωB97M(2)": 219.3, "CCSD(T)": 201.0}, "agreement": "The 5 values agree on its sign. They span 42 kJ/mol, or 18% of ωB97M-V's.", "its_parts_kJ_per_mol": {"ωB97M-V electronic energy": 232.6, "spin–orbit shift": 0.2, "PBE0-D3(BJ) zero-point energy": -5.8, "heating to 298 K": -1.2}, "PBE0-D3(BJ)_entropy_at_298_K_J_per_mol_K": -8, "ωB97M-V_Gibbs_energy_at_1_bar_kJ_per_mol": {"298 K": 228, "500 K": 230, "700 K": 231}, "D3(BJ)_dispersion's_part_of_PBE0's_value_kJ_per_mol": -0.8}, "saddle_in_PBE0-D3(BJ)": {"imaginary_wavenumber_cm⁻¹": 872, "breaking": [{"bond": "In–H", "length_Å": 1.708, "order": 0.79}, {"bond": "In–C", "length_Å": 2.539, "order": 0.69}], "forming": [{"bond": "C–H", "length_Å": 2.035, "order": 0.15}], "moving_hydrogen's_intrinsic_charge_e": -0.04, "centre's_intrinsic_charge_e": 0.32, "atoms_Å": "In 0.000 0.000 0.000; H 0.885 0.990 -1.088; H 0.157 -0.603 1.590; C 1.713 -3.485 0.450; C 1.784 -2.041 -0.019; C 2.063 -1.052 1.040; H 1.410 -4.158 -0.355; H 2.685 -3.806 0.826; H 0.991 -3.584 1.263; H 2.458 -1.916 -0.870; H 0.741 -1.901 -0.528; H 2.829 -0.308 0.855; H 2.042 -1.415 2.060"}}, "rates": {"method": "Transition-state theory for this one path, with no tunnelling or recrossing. It's capped where the step or its reverse would outrun the collisions of hard spheres 5 Å across. It's the forward rate alone, in the high-pressure limit, so a small molecule at a reactor's pressure can be far slower, and a surface far faster. The rates aren't checked against measurements, and an error of 10 kJ/mol changes one 8-fold at 300 °C. The methods share their entropies, whose error can be tenfold too, and isn't in the spread.", "200 °C": {"log10_of_the_rate_per_s": {"ωB97M-V": -12.3, "PBE0-D3(BJ)": -9.7, "r²SCAN-D4": -7.7, "ωB97M(2)": -11.6, "CCSD(T)": -9.6}, "spread_across_methods_in_powers_of_ten": 4.6, "in_ωB97M-V": {"set_by": "the saddle", "ΔH_kJ_per_mol": 225, "log10_of_the_prefactor_of_exp(−ΔH/RT)_per_s": 12.5}}, "300 °C": {"log10_of_the_rate_per_s": {"ωB97M-V": -7.9, "PBE0-D3(BJ)": -5.7, "r²SCAN-D4": -4.1, "ωB97M(2)": -7.3, "CCSD(T)": -5.6}, "spread_across_methods_in_powers_of_ten": 3.8, "in_ωB97M-V": {"set_by": "the saddle", "ΔH_kJ_per_mol": 224, "log10_of_the_prefactor_of_exp(−ΔH/RT)_per_s": 12.5}}, "400 °C": {"log10_of_the_rate_per_s": {"ωB97M-V": -4.8, "PBE0-D3(BJ)": -2.9, "r²SCAN-D4": -1.5, "ωB97M(2)": -4.3, "CCSD(T)": -2.9}, "spread_across_methods_in_powers_of_ten": 3.2, "in_ωB97M-V": {"set_by": "the saddle", "ΔH_kJ_per_mol": 224, "log10_of_the_prefactor_of_exp(−ΔH/RT)_per_s": 12.6}}}, "species": [{"species": "InH2(nPr)", "name": "dihydrido(propyl)indium", "formula": "C3H9In", "spin": "singlet", "starts_relaxed": {"by the learned potential": 32, "by DFT, until clearly higher": 3}, "in_PBE0-D3(BJ)": {"bonds_to_the_centre": [{"ligand": "H", "count": 2, "distances_Å": {"In–H": 1.733}, "bond_order": 0.93, "relaxed_force_constant_N_per_m": 182, "ligand's_intrinsic_charge_e": -0.19}, {"ligand": "nPr", "count": 1, "distances_Å": {"In–C": 2.168}, "bond_order": 0.87, "relaxed_force_constant_N_per_m": 182, "ligand's_intrinsic_charge_e": -0.28}], "angles_degrees": {"C–In–H": [119, 122], "H–In–H": [119]}, "centre's_charge_e": {"intrinsic": 0.66, "Bader": 1.13}, "dipole_moment_D": 1.0, "highest_filled_level_eV": -7.07, "orbital_gap_eV": 5.55, "zero_point_energy_kJ_per_mol": 273.5, "entropy_at_298_K_J_per_mol_K": 357, "strongest_harmonic_infrared_bands_[cm⁻¹,km/mol]": [[457, 76], [605, 184], [1772, 268], [1783, 245], [3093, 75]], "atoms_Å": "In 0.000 0.000 0.000; H -1.621 -0.590 0.163; H 0.609 1.143 1.157; C 1.898 1.619 -2.450; C 2.425 0.292 -1.932; C 1.315 -0.687 -1.580; H 1.302 2.133 -1.688; H 2.706 2.295 -2.737; H 1.260 1.471 -3.325; H 3.055 0.475 -1.055; H 3.085 -0.146 -2.689; H 0.705 -0.913 -2.460; H 1.728 -1.645 -1.245"}}, {"species": "InH", "name": "indium monohydride", "formula": "HIn", "spin": "singlet", "spins_tried": ["singlet", "triplet"], "starts_relaxed": {"by the learned potential": 14, "by DFT, until clearly higher": 2}, "in_PBE0-D3(BJ)": {"bonds_to_the_centre": [{"ligand": "H", "count": 1, "distances_Å": {"In–H": 1.851}, "bond_order": 0.94, "relaxed_force_constant_N_per_m": 124, "ligand's_intrinsic_charge_e": -0.24}], "centre's_charge_e": {"intrinsic": 0.24, "Bader": 0.5}, "dipole_moment_D": 0.8, "highest_filled_level_eV": -5.7, "orbital_gap_eV": 3.95, "zero_point_energy_kJ_per_mol": 8.7, "entropy_at_298_K_J_per_mol_K": 208, "strongest_harmonic_infrared_bands_[cm⁻¹,km/mol]": [[1454, 933]], "atoms_Å": "In 0.000 0.000 0.000; H -0.971 0.899 1.295"}}, {"species": "C3H8", "name": "propane", "formula": "C3H8", "smiles": "CCC", "spin": "singlet"}], "run_times": ["search over shapes, conformers and spins, with the learned potential OrbMol-v2, 3 runs (2 to 13 atoms): 8 to 68 s each on 4 vCPUs (AMD EPYC).", "PBE0-D3(BJ) relaxations and vibrations, in the DFT code, 3 runs (2 to 13 atoms): 12 to 241 s each on 4 vCPUs (AMD EPYC).", "single points in four functionals, with PBE0's charges and bond orders, in the DFT code, 4 runs (2 to 13 atoms): 29 to 192 s each on 4 vCPUs (AMD EPYC).", "PBE0 single points without and with spin–orbit coupling, in the DFT code, 4 runs (2 to 13 atoms): 4 to 14 s each on 4 vCPUs (AMD EPYC).", "CCSD(T) in a triple-zeta basis, and MP2 in a quadruple-zeta one, in the DFT code, 2 runs (13 atoms): 42 to 49 s each on 16 vCPUs (AMD EPYC).", "CCSD(T) in a triple-zeta basis, and MP2 in a quadruple-zeta one, in the DFT code (2 atoms): 6 s on 4 vCPUs (AMD EPYC).", "CCSD(T) in a triple-zeta basis, and MP2 in a quadruple-zeta one, in the DFT code (11 atoms): 12 s on 8 vCPUs (AMD EPYC).", "search for the saddle point, with the learned potential OrbMol-v2 (13 atoms): 342 s on 4 vCPUs (AMD EPYC).", "PBE0-D3(BJ) saddle search and vibrations, in the DFT code (13 atoms): 309 s on 4 vCPUs (AMD EPYC)."]}